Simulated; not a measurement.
{"formula": "Ba2Au4GeSi3", "space_group": "P-4m2", "property": "electric field gradients and quadrupole couplings", "method": {"name": "r²SCAN", "program": "dft", "known_error": "These runs use's own PAW data, which differ from the ground state's."}, "notes": ["The gradients are for atoms at rest. Vzz is the tensor's principal value of largest size. A coupling is the size of eQVzz/h, for the isotope's tabulated quadrupole moment Q (Stone, IAEA, INDC(NDS)-0833, 2021). A site's number counts its element's sites in the structure's order.", "Spin–orbit coupling is left out, which can move the gradients at and beside Au. In our tests it moved some heavy elements' by next to nothing, and Bi's in Bi₂Se₃ by over half."], "caution": "Some of these results are doubtful; see the notes after them.", "structure": {"cell": {"a": 4.555, "c": 10.436}, "sites": [["Ba", "2g", 0, 0.5, 0.2504], ["Au", "1a", 0, 0, 0], ["Au", "1b", 0.5, 0.5, 0], ["Au", "2g", 0, 0.5, 0.6273], ["Ge", "1c", 0.5, 0.5, 0.5], ["Si", "1d", 0, 0, 0.5], ["Si", "2g", 0, 0.5, 0.8765]], "relaxed_in": "r²SCAN", "starting_structure": "a calculated one from the Alexandria database"}, "values": {"sites": {"Ba": {"Vzz_1e21_V_per_m2": 3.29, "asymmetry": 0.19, "isotope": "137Ba", "quadrupole_coupling_size_MHz": 18.8, "highest_NQR_line_MHz": 9.44}, "Au1": {"Vzz_1e21_V_per_m2": -3.69, "asymmetry": 0.0, "Vzz_axis": "along c", "isotope": "197Au", "quadrupole_coupling_size_MHz": 48.8, "highest_NQR_line_MHz": 24.4}, "Au2": {"Vzz_1e21_V_per_m2": -3.84, "asymmetry": 0.0, "Vzz_axis": "along c", "isotope": "197Au", "quadrupole_coupling_size_MHz": 50.8, "highest_NQR_line_MHz": 25.4}, "Au3": {"Vzz_1e21_V_per_m2": 4.75, "asymmetry": 0.73, "Vzz_axis": "at right angles to c", "isotope": "197Au", "quadrupole_coupling_size_MHz": 62.8, "highest_NQR_line_MHz": 34.1}, "Ge": {"Vzz_1e21_V_per_m2": -10.3, "asymmetry": 0.0, "isotope": "73Ge", "quadrupole_coupling_size_MHz": 48.8, "highest_NQR_line_MHz": 8.14}, "Si1": {"Vzz_1e21_V_per_m2": -3.5, "asymmetry": 0.0}, "Si2": {"Vzz_1e21_V_per_m2": 0.63, "asymmetry": 0.07}}}, "ground_state": {"method": "r²SCAN", "program": "dft", "energy_above_hull_meV_per_atom": 60, "magnetic_order": "none"}, "notes_on_the_results": {"notes": ["At Au1, a coarser mesh of k-points changes the gradient by 7%.", "At Au2, a coarser mesh of k-points changes the gradient by 7%.", "By Löwdin's projections in the DFT code, Au1's d orbitals hold 9.58 electrons, and dxy + dx²−y² − (dxz + dyz)/2 − dz² is 0.00, with z along the axis of Vzz; Au2's d orbitals hold 9.58 electrons, and dxy + dx²−y² − (dxz + dyz)/2 − dz² is 0.00, with z along the axis of Vzz; Au3's d orbitals hold 9.52 electrons, and dxy + dx²−y² − (dxz + dyz)/2 − dz² is +0.01, with z along the axis of Vzz. These counts move charge from anions to cations, so they compare only between sites with like neighbours, and to about 0.03 electron. A positive imbalance makes Vzz more positive, but uneven p orbitals, which aren't counted, often outweigh it.", "The gradient at Au1, Au2 and Au3 is less sure than the known error says. Those of linear gold(I) were 11 to 38% too small, and those of square-planar gold(III) up to 1.9 mm/s off, most of all where the measured one is near zero.", "At Ba, Ge, Si1 and Si2, a coarser mesh of k-points may change the gradient by up to a quarter, or by 0.04 × 10²¹ V/m² where it is small."]}, "run_times": {"this_property": ["r²SCAN single point with electric field gradients (10 atoms, 1,800 k-points): 2.3 min on 4 vCPUs (Intel Xeon).", "r²SCAN single point with electric field gradients on a coarser k-mesh as a check (10 atoms, 864 k-points): 1.7 min on 4 vCPUs (Intel Xeon).", "r²SCAN single point (10 atoms, 384 k-points): 37 s on 4 vCPUs (AMD EPYC).", "Together these used 18 vCPU-minutes."]}}